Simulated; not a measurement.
{"formula": "Ca5MgCl12", "space_group": "C2/m", "property": "orbital make-up of the electronic states", "method": {"name": "r²SCAN+rVV10, with Löwdin's projections of the states", "program": "our DFT code", "known_error": "In our tests on 61 crystals, our DFT code and VASP agreed within 0.05 eV on a centre and 1 point on a share nine times in ten, but another choice of orbitals often changes a share by 10 to 60% of itself, and typically moves a centre by 0.1 eV, or by 0.3 for an early metal's d and 0.7 for a metal's p."}, "notes": ["Our DFT code projects the states on free atoms' orbitals, made orthogonal by Löwdin's method, and our own script averages over energy, so counts and shares are approximate.", "A shell's centre is the mean energy of the middle 80% of its filled states, over all its element's atoms, and its marks are the means around their 10% and 90% points. Its count includes its share of the bonds, so a formally empty shell has one too.", "Energies are from the valence-band top, and states are counted down to −17 eV. A shell may have gaps between its marks, so its centre is a mean and needn't be a level. Weight in a distant band can pull a mark far out, and the centre too.", "The shares of the highest filled and the lowest empty state are means over any states that are degenerate with them. Those within 0.3 eV can differ, since a flatter band nearby can outweigh that state.", "The rest of the states lies in shells that aren't named, such as most elements' outer s, or in no orbital, as between the atoms. Most metals' empty p shells aren't projected on, so their neighbours' counts and shares take in part of that weight.", "The empty d shell of Ca is projected on for the shares, and not for the counts.", "The d shell of Ca is wide enough to take in part of the neighbours' states, so its weight in the filled states can be too high.", "The remaining notes are on the crystal's structure and ground state.", "The gap of a halide in r²SCAN+rVV10 is typically 25 to 35% too narrow, by our tests."], "structure": {"cell": {"a": 6.933, "b": 12.009, "c": 11.702, "beta": 101.39}, "sites": [["Ca", "2a", 0, 0, 0], ["Ca", "4g", 0, 0.3333, 0], ["Ca", "4h", 0, 0.1667, 0.5], ["Mg", "2d", 0, 0.5, 0.5], ["Cl", "4i", 0.2292, 0, 0.6181], ["Cl", "4i", 0.3741, 0, 0.1237], ["Cl", "8j", 0.1945, 0.3449, 0.6181], ["Cl", "8j", 0.1245, 0.1669, 0.8739]], "relaxed_in": "r²SCAN+rVV10", "starting_structure": "a calculated one from the Alexandria database"}, "values": {"filled_shells": {"Cl 3p": {"electrons_per_atom": 5.7, "centre_eV": -1.34, "lower_mark_eV": -2.3, "upper_mark_eV": -0.5}}, "shares_within_0.3_eV_of_the_valence_band_top_percent": {"Cl 3p": 98, "Ca 3d": 1, "the rest": 1}, "shares_within_0.3_eV_of_the_conduction_band_bottom_percent": {"Ca 3d": 82, "Cl 3p": 5, "the rest": 13}, "shares_of_the_highest_filled_state_percent": {"Cl 3p": 99, "the rest": 1}, "shares_of_the_lowest_empty_state_percent": {"Ca 3d": 84, "Cl 3p": 5, "the rest": 11}}, "ground_state": {"method": "r²SCAN+rVV10", "program": "our DFT code", "energy_above_hull_meV_per_atom": 35, "magnetic_order": "none"}, "run_times": {"this_property": ["Our DFT code, r²SCAN+rVV10 single point with density of states, 2 runs (18 atoms, 75 k-points, 500-point k-mesh for the density of states): 25 to 71 s each on 16 vCPUs.", "Of these, the runs added for the analysis of the shells (methods run: r²SCAN+rVV10) used 19 vCPU-minutes.", "Of these, the runs added for the analysis of the band edges (methods run: r²SCAN+rVV10) used 6.7 vCPU-minutes.", "A calculation may also rest on runs that weren't added for it."]}}